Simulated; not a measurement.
{"formula": "RaEuAgS3", "space_group": "C2/m", "property": "electric field gradients and quadrupole couplings", "method": {"name": "r²SCAN+rVV10", "program": "dft", "known_error": "In our tests on 74 crystals, none a known magnet or with a U, 83 quadrupole couplings lay typically 10% from the measured ones, but small ones can be far off, and in four salts with nearly degenerate d orbitals Fe's Mössbauer splittings were mostly 1.6 to 3 times too large."}, "notes": ["The gradients are for atoms at rest. Vzz is the tensor's principal value of largest size. A coupling is the size of eQVzz/h, for the isotope's tabulated quadrupole moment Q (Stone, IAEA, INDC(NDS)-0833, 2021). A site's number counts its element's sites in the structure's order.", "Spin–orbit coupling is left out, which can move the gradients at and beside Eu. In our tests it moved some heavy elements' by next to nothing, and Bi's in Bi₂Se₃ by over half.", "We haven't compared a gradient at Ra with measurement, so the known error doesn't cover it.", "The gradients are those of the magnetic state, whose order, uneven filling of the orbitals or slight distortion can give a site a gradient or an asymmetry that the structure's symmetry forbids. Where it makes a site's atoms differ, the largest is given. An NQR line leaves out the hyperfine field of that order, which would split it.", "The remaining notes are on the crystal's structure and ground state.", "Nearly all the compounds of Ra from which the hull is built are copies of like elements' compounds, so a missing competing phase is likelier than usual.", "r²SCAN can make the volume of a compound of divalent Eu 5% too small."], "caution": "Some of these results are doubtful; see the notes after them.", "structure": {"cell": {"a": 17.372, "b": 4.224, "c": 8.766, "beta": 104.52}, "sites": [["Ag", "4i", 0.0027, 0, 0.7], ["Ra", "4i", 0.3619, 0, 0.9332], ["Eu", "4i", 0.3363, 0, 0.4195], ["S", "2a", 0, 0, 0], ["S", "2d", 0, 0.5, 0.5], ["S", "4i", 0.1661, 0, 0.3638], ["S", "4i", 0.1664, 0, 0.7985]], "relaxed_in": "r²SCAN+rVV10", "starting_structure": "a guess, made by putting other elements into another crystal's structure, with its cell estimated from like compounds, by learned potentials and a fit to DFT's volumes"}, "values": {"sites": {"Ag": {"Vzz_1e21_V_per_m2": -2.75, "asymmetry": 0.39}, "Ra": {"Vzz_1e21_V_per_m2": 5.02, "asymmetry": 0.02}, "Eu": {"Vzz_1e21_V_per_m2": null}, "S1": {"Vzz_1e21_V_per_m2": 12.7, "asymmetry": 0.15, "Vzz_axis": "along c (towards a neighbouring Ag)", "isotope": "33S", "quadrupole_coupling_size_MHz": 21.2, "highest_NQR_line_MHz": 10.7}, "S2": {"Vzz_1e21_V_per_m2": -8.63, "asymmetry": 0.21, "Vzz_axis": "towards a neighbouring Eu", "isotope": "33S", "quadrupole_coupling_size_MHz": 14.5, "highest_NQR_line_MHz": 7.29}, "S3": {"Vzz_1e21_V_per_m2": 4.79, "asymmetry": 0.02, "Vzz_axis": "along its bonds to Ag and Eu", "isotope": "33S", "quadrupole_coupling_size_MHz": 8.03, "highest_NQR_line_MHz": 4.02}, "S4": {"Vzz_1e21_V_per_m2": 5.65, "asymmetry": 0.16, "Vzz_axis": "towards a neighbouring Ag", "isotope": "33S", "quadrupole_coupling_size_MHz": 9.49, "highest_NQR_line_MHz": 4.76}}}, "ground_state": {"method": "r²SCAN+rVV10", "program": "dft", "energy_above_hull_meV_per_atom": 29, "magnetic_order": "ferromagnetic", "kind_of_order_is_decided_in_this_method": false}, "notes_on_the_results": {"notes": ["In 10²¹ V/m², Vzz comes out as −3.6 (asymmetry 0.28) at Eu. That isn't given as a value, since the f shell isn't half full, and this calculation can't be relied on for which of its orbitals are filled.", "By Löwdin's projections, S1's p orbital along the axis of Vzz holds 1.48 electrons, and the two across it 1.65 each on average; S2's p orbital along the axis of Vzz holds 1.64 electrons, and the two across it 1.58 each on average; S4's p orbital along the axis of Vzz holds 1.53 electrons, and the two across it 1.61 each on average. These counts move charge from anions to cations, so they compare only between sites with like neighbours, and to about 0.03 electron. In our tests an imbalance of under 0.2 electron followed the gradient poorly.", "At Ag and Ra, a coarser mesh of k-points may change the gradient by up to a quarter, or by 0.04 × 10²¹ V/m² where it is small.", "The remaining notes are on the crystal's structure and ground state.", "The magnetic order is undecided, since the lowest states are too close to rank with confidence.", "r²SCAN puts europium's filled 4f states too high, which often closes a gap, and then makes its magnetic order unreliable. In that functional the crystal's electrons nearly fill whole bands, so the real one may well be a semiconductor.", "r²SCAN+rVV10 can choose the wrong magnetic order in a metal."]}, "run_times": {"this_property": ["r²SCAN+rVV10 single point with electric field gradients, 2 runs (12 atoms, spin-polarised): 2.9 min (288 k-points) and 7.8 min (648 k-points) on 16 vCPUs (Intel Xeon).", "r²SCAN+rVV10 single point (12 atoms, 288 k-points, spin-polarised): 3.1 min on 16 vCPUs (Intel Xeon).", "Together these used 3.7 vCPU-hours."]}}